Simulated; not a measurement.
{"formula": "La2Pm3PuN6", "space_group": "C2/m", "property": "magnetic ground state among collinear orders", "method": {"name": "r²SCAN", "program": "our DFT code", "known_error": "On compounds of Ce, Yb and the actinides in our tests, it told rightly whether a magnet has a net moment or is an antiferromagnet in 29 of 41, and gave moments to 30 of 43 that have no magnetic order."}, "notes": ["The moments are spins alone, and a site's is that within a sphere whose radius is about 0.4 of its atom's shortest bond.", "A label such as N1 counts that element's sites, in the structure's order.", "The values with spin–orbit coupling rest on a further run, with no atom moved and the spins started along c. All the others leave it out. That run, and the one without it on the same k-points, are VASP's in r²SCAN, since our DFT code can't add it with our PAW files that hold 4f electrons in the core. VASP's hold them there too. A small change in an actinide's spin doesn't show that the coupling matters little.", "Pm is calculated as trivalent, with its 4f electrons held in the core, so their moment and levels are left out. Its PAW file is pslibrary's, regenerated with an added f projector that was set by agreement with VASP.", "A partly filled 5f shell has several states in r²SCAN, and a calculation can end in one that is up to 0.1 eV per atom above the lowest, with another gap and another ranking of the magnetic orders. In our tests, r²SCAN's volumes for metals with moments on plutonium ran from 6% too small to 10% too large.", "The moments on plutonium are the spins alone, without the orbital moment, which opposes the spin and is usually as large or larger. The real moments on plutonium, and their order, may be quite different, and in many such metals they vanish.", "DFT can miss strong correlation in the 5f bands of plutonium, so the real states at the Fermi level may be quite different.", "The ground state's values with spin–orbit coupling are our DFT code's without it, plus the changes that VASP finds in r²SCAN, since our DFT code can't add it with our PAW files that hold 4f electrons in the core.", "r²SCAN can give a metal moments that are too large, or that the real one lacks, and can choose the wrong order."], "caution": "Some of these results are doubtful; see the notes after them.", "structure": {"cell": {"a": 6.302, "b": 10.908, "c": 6.282, "beta": 109.51}, "sites": [["La", "4g", 0, 0.1663, 0], ["Pm", "2c", 0, 0, 0.5], ["Pm", "4h", 0, 0.3351, 0.5], ["Pu", "2b", 0, 0.5, 0], ["N", "4i", 0.2669, 0, 0.2482], ["N", "8j", 0.2408, 0.3426, 0.2482]], "relaxed_in": "r²SCAN", "starting_structure": "a calculated one from the Alexandria database"}, "values": {"magnetic_order_without_4f_moments": "antiferromagnetic", "kind_of_order_is_decided_in_this_method": true, "net_moment_without_4f_moments_μB_per_formula_unit": 0.0, "site_moments_without_4f_moments_μB": {"Pu": [3.99, -3.99], "N1": [0.04, -0.04], "N2": [0.05, -0.05]}, "with_spin_orbit": {"sizes_of_spin_moments_without_4f_moments_μB": {"Pu": 3.82}}, "without_it_on_the_same_k_points": {"sizes_of_spin_moments_without_4f_moments_μB": {"Pu": 3.97}}, "list_of_orders": [{"order": "the ground state's order (spins opposed in none of the Pu–Pu pairs at 6.28 Å, 2/3 at 6.30 Å and none at 7.26 Å)", "energy_meV_per_magnetic_atom": -4.9}, {"order": "parallel spins", "energy_meV_per_magnetic_atom": 0}, {"order": "spins opposed in all of the Pu–Pu pairs at 6.28 Å, none at 6.30 Å and all at 7.26 Å", "energy_meV_per_magnetic_atom": 0.2}, {"order": "spins opposed in half of the Pu–Pu pairs at 6.28 Å, 2/3 at 6.30 Å and half at 7.26 Å", "energy_meV_per_magnetic_atom": 0.5}]}, "ground_state": {"method": "r²SCAN", "program": "our DFT code", "energy_above_hull_meV_per_atom": 14}, "notes_on_the_results": {"notes": ["By their coarse meshes of k-points, the list's energies can be several meV off.", "Spins are parallel out to 6.28 Å, and opposed in 2/3 of the Pu–Pu pairs at 6.30 Å and in none at 7.26 Å. The spins form alternating (010) layers, 5.5 Å apart. With its spins parallel, the net moment is 4.43 μB per formula unit, which counts the spin outside the spheres too.", "This is the lowest state found from seven collinear starts. The list's distances and energies, per Pu, are from rougher runs with fewer k-points, on the structure relaxed from parallel spins. With the full k-points, and relaxed only where that promised a gain, this state lies 4.4 meV per Pu below parallel spins. Relaxing this order promised next to no gain, so its structure is the one to which the parallel start relaxed. The list leaves out further states, from +4.7 up."]}}